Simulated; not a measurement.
{"formula": "C12H14N4O3", "space_group": "P-1", "property": "spin–orbit splittings at the band edges", "method": {"name": "r²SCAN with spin–orbit coupling", "program": "dft", "known_error": "In our tests on 11 semiconductors with no atom heavier than tellurium, r²SCAN's split-off energies were typically 5% under the measured ones (in Carrier and Wei, arXiv:cond-mat/0403409), while its gaps are usually too narrow, and its spin splittings have had only one test against measurement (Sakano et al., arXiv:1205.3005)."}, "notes": ["The bands, and so the gap, were made self-consistent with spin–orbit coupling, with no atom moved.", "The crystal has an inversion, which with time reversal keeps every level twofold, so no band's spins are split.", "Coordinates of k are in the reciprocal axes of the conventional cell.", "The remaining notes are on the crystal's structure and ground state.", "In a crystal of molecules, the gap in r²SCAN+rVV10 was typically 35 to 45% narrower than by G₀W₀ in our tests."], "values": {"r²SCAN_gap_without_the_coupling_eV": 4.06, "r²SCAN_gap_with_the_coupling_eV": 4.06, "valence_top_at": "zone-boundary point k = (0, 0.5, 0.5)", "conduction_bottom_at": "near k = (0.38, −0.17, 0.42)", "valence_spin_splitting_meV": 0, "valence_spin_splitting_coefficient_α_eV_Å": 0, "conduction_spin_splitting_meV": 0, "conduction_spin_splitting_coefficient_α_eV_Å": 0}, "structure": {"cell": {"a": 7.721, "b": 8.755, "c": 9.304, "alpha": 86.98, "beta": 82.09, "gamma": 73.75}, "sites": [["C", "2i", 0.068, 0.1441, 0.147], ["C", "2i", 0.0875, 0.7079, 0.8605], ["C", "2i", 0.1343, 0.4503, 0.7715], ["C", "2i", 0.1431, 0.1486, 0.5208], ["C", "2i", 0.1472, 0.2092, 0.6679], ["C", "2i", 0.2987, 0.5268, 0.2909], ["C", "2i", 0.3072, 0.5689, 0.1445], ["C", "2i", 0.3393, 0.621, 0.3901], ["C", "2i", 0.3565, 0.7073, 0.0972], ["C", "2i", 0.3697, 0.7576, 0.9452], ["C", "2i", 0.3917, 0.7569, 0.3427], ["C", "2i", 0.4009, 0.8002, 0.1969], ["H", "2i", 0.0512, 0.0797, 0.2491], ["H", "2i", 0.0197, 0.2153, 0.4766], ["H", "2i", 0.0311, 0.1977, 0.7453], ["H", "2i", 0.0732, 0.0672, 0.0569], ["H", "2i", 0.0738, 0.6443, 0.9628], ["H", "2i", 0.1454, 0.0234, 0.5311], ["H", "2i", 0.1959, 0.1761, 0.1351], ["H", "2i", 0.2616, 0.1576, 0.4455], ["H", "2i", 0.2724, 0.1511, 0.7134], ["H", "2i", 0.2594, 0.4204, 0.3279], ["H", "2i", 0.2795, 0.4928, 0.0674], ["H", "2i", 0.3292, 0.5893, 0.5044], ["H", "2i", 0.4241, 0.8297, 0.4202], ["H", "2i", 0.4406, 0.906, 0.1587], ["O", "2i", 0.092, 0.6084, 0.743], ["O", "2i", 0.1334, 0.3786, 0.6507], ["O", "2i", 0.1641, 0.3882, 0.8881], ["N", "2i", 0.262, 0.7463, 0.8453], ["N", "2i", 0.3192, 0.8108, 0.7192], ["N", "2i", 0.4573, 0.857, 0.742], ["N", "2i", 0.4924, 0.8273, 0.8802]], "relaxed_in": "r²SCAN+rVV10", "starting_structure": "a measured one from the Crystallography Open Database"}, "ground_state": {"method": "r²SCAN+rVV10", "program": "dft", "energy_above_hull_meV_per_atom": 252, "magnetic_order": "none"}, "notes_on_the_results": {"notes": ["Without the coupling, neither edge is a threefold level that lies clear of the other bands, so no split-off energy is given.", "The remaining notes are on the crystal's structure and ground state.", "Its volume ends 9% smaller than in the measured structure from which it began. The calculation leaves out thermal and zero-point expansion."]}, "run_times": {"this_property": ["r²SCAN single point, 2 runs (66 atoms): 11 s (3×3×3 k-mesh) and 30 s (72 k-points) on 16 vCPUs (Intel Xeon).", "r²SCAN single point with band energies, 2 runs (66 atoms, 3×3×3 k-mesh): 9 s (bands at 45 k-points) and 22 s (bands at 77 k-points) on 16 vCPUs (AMD EPYC).", "r²SCAN+SOC single point with band energies (66 atoms, 3×3×3 k-mesh, with a search for the band edges over many further k-points): 35 s on 16 vCPUs (Intel Xeon).", "Together these used 29 vCPU-minutes."]}}